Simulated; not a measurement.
{"formula": "C21H21ClSn", "space_group": "R3", "property": "relaxed structure and formation energy", "method": {"name": "r²SCAN+rVV10", "program": "dft", "known_error": "On molecular and organic crystals with hydrogen in our tests, none with a Hubbard U, it put 14 formation energies 0.1 eV per atom below their measured enthalpies, and made volumes 5% too small, on average. Its competing phases and elements may have used any of our builds. Put on one zero, their energies agreed within 0.13 meV per atom in nine of ten, but about one magnetic run in fifty ended in another state."}, "notes": ["The values with spin–orbit coupling rest on a further run, with no atom moved. All the others leave it out.", "The hull is built from a list of measured and predicted phases of these elements, in the same method. Most of those were relaxed by a learned potential and then loosely by DFT, which in a few left the potential's cell as it was.", "The formation energy leaves out zero-point energy, which matters with so much hydrogen.", "The cohesive energy is relative to free atoms, and not to free molecules.", "An organic compound can lie far above the hull and still keep, since its bonds change only over high barriers.", "The groups are judged by their atoms' distances, and leave out bonds to metals.", "A label such as C1 counts that element's sites, in the structure's order.", "Our list of phases has no other structure of this formula, so none was compared.", "In a crystal of molecules, the gap in r²SCAN+rVV10 was typically 35 to 45% narrower than by G₀W₀ in our tests."], "structure": {"cell": {"a": 16.713, "c": 5.742}, "sites": [["Sn", "3a", 0, 0, -0.0163], ["C", "9b", 0.0079, 0.516, 0.9001], ["C", "9b", 0.0136, 0.4539, 0.5268], ["C", "9b", 0.058, 0.8576, 0.9673], ["C", "9b", 0.0689, 0.8239, 0.1808], ["C", "9b", 0.0941, 0.5355, 0.4745], ["C", "9b", 0.1385, 0.1115, 0.9142], ["C", "9b", 0.14, 0.3632, 0.0742], ["H", "9b", 0.0125, 0.7962, 0.3057], ["H", "9b", 0.0824, 0.2054, 0.6408], ["H", "9b", 0.0796, 0.3485, 0.7346], ["H", "9b", 0.1503, 0.1044, 0.7304], ["H", "9b", 0.1388, 0.426, 0.115], ["H", "9b", 0.1574, 0.7989, 0.4003], ["H", "9b", 0.1852, 0.0994, 0.0219], ["Cl", "3a", 0, 0, 0.4071]], "relaxed_in": "r²SCAN+rVV10", "before_relaxation": {"source": "a measured one from the Crystallography Open Database", "space_group": "R3", "cell": {"a": 16.942, "c": 5.919}, "sites": [["Sn", "3a", 0, 0, 0], ["C", "9b", 0.0055, 0.5167, 0.8866], ["C", "9b", 0.0112, 0.4535, 0.5356], ["C", "9b", 0.0642, 0.8626, 0.9716], ["C", "9b", 0.0718, 0.825, 0.1719], ["C", "9b", 0.0928, 0.531, 0.4882], ["C", "9b", 0.1314, 0.1127, 0.922], ["C", "9b", 0.1451, 0.3648, 0.0699], ["H", "9b", 0.0239, 0.8014, 0.2749], ["H", "9b", 0.0795, 0.2112, 0.6855], ["H", "9b", 0.0872, 0.3479, 0.7659], ["H", "9b", 0.1442, 0.1104, 0.7632], ["H", "9b", 0.1471, 0.4194, 0.1039], ["H", "9b", 0.1549, 0.7976, 0.3559], ["H", "9b", 0.1772, 0.1078, 0.0093], ["Cl", "3a", 0, 0, 0.4033]]}}, "values": {"formation_energy_eV_per_atom": -0.048, "energy_above_hull_meV_per_atom": 148, "cohesive_energy_eV_per_atom": 4.95, "band_gap_eV": 3.77, "gap_is_direct": false, "least_direct_gap_eV": 3.81, "density_g_per_cm3": 1.53, "volume_Å3_per_atom": 10.52, "magnetic_order": "none", "formation_energy_with_spin_orbit_eV_per_atom": -0.047, "band_gap_with_spin_orbit_eV": 3.74, "least_direct_gap_with_spin_orbit_eV": 3.78, "covalent_groups_of_non_metals_per_formula_unit": {"C7H7": 3}, "dimensions_of_bonding": 0, "is_polar": true, "nearest_neighbours_Å": {"C–H": 1.08, "C–C": 1.39, "Sn–C": 2.16, "Sn–Cl": 2.43}, "neighbours": {"Sn": "3 C at 2.16 Å and 1 Cl at 2.43 Å [SnC₃Cl, with angles of 101 and 117°]", "C1, C2, C4, C5 and C7": "1 H at 1.08 to 1.09 Å and 2 C at 1.39 to 1.40 Å (C–C–C 119 to 121°)", "C3": "3 C (2 at 1.40 and 1 at 1.49 Å)", "C6": "2 H at 1.09 Å (110° apart), 1 C at 1.49 Å and 1 Sn at 2.16 Å (C–C–Sn 108°)", "H1, H2, H3, H4, H5, H6 and H7": "1 C at 1.08 to 1.09 Å", "Cl": "1 Sn at 2.43 Å"}, "lowest_mixture_of_other_formulas": [{"formula": "CH4", "space_group": "I-43m", "share_of_atoms": 0.597, "formation_energy_eV_per_atom": -0.258, "structure_is_from": "the Materials Project"}, {"formula": "C", "share_of_atoms": 0.358}, {"formula": "SnCl2", "space_group": "Pnma", "share_of_atoms": 0.034, "formation_energy_eV_per_atom": -1.218, "structure_is_from": "the Materials Project"}, {"formula": "Sn", "share_of_atoms": 0.011}], "energy_above_that_mixture_meV_per_atom": 148}, "measured": ["Measured at 298 K: a = 16.942 Å and c = 5.919 Å (Ng, Acta Crystallographica C, 1997; COD 2005897). The relaxed volume is 5.6% smaller. In the measured cell, the relaxed fractional coordinates put every atom but H within 0.14 Å of its measured place, and every H within 0.29 Å. A measured place of H is often rough, above all where it was found with X-rays, which hardly see H and put it too near the atom that it is bonded to.", "Measured: volume 11.15 Å³/atom (298 K, diffraction)."], "notes_on_the_results": {"notes": ["DFT reaches this structure both by itself and after a learned potential has taken the relaxation's first steps. No distortion of lower symmetry was looked for, except any that an order of spins or orbitals brings, so the crystal may be unstable against one.", "Its volume ends 6% smaller than in the measured structure from which it began. The calculation leaves out thermal and zero-point expansion.", "The strongest bonds, judged by their lengths, form separate SnC₂₁H₂₁Cl groups, and the shortest contact between those is H–H at 2.29 Å. Between atoms other than H it is Sn–Cl at 3.31 Å.", "The formation energy is relative to grey Sn, graphite, H₂ molecules and Cl₂ molecules.", "No moments survive from a start with parallel spins.", "The band gap is indirect, from Γ to a point near k = (1, 0, 0.22). The least direct gap lies at a point near k = (0.06, −0.01, 0.33). Here k is in the reciprocal axes of the conventional cell."]}, "run_times": {"relaxation_and_ground_state": ["The learned potential PET-MAD, first guess at the structure, which DFT may not use (44 atoms): 15 s on 4 vCPUs (Intel Xeon).", "r²SCAN+rVV10 single point, 2 runs (44 atoms, spin-polarised): 13 s (28 k-points) and 14 s (20 k-points) on 16 vCPUs (AMD EPYC).", "r²SCAN+rVV10 single point (44 atoms, 16 k-points): 11 s on 4 vCPUs (AMD EPYC).", "r²SCAN+rVV10 relaxation, 4 runs (44 atoms): from 9 s (16 k-points, 3 steps) to 23 s (16 k-points, 12 steps) on 16 vCPUs (AMD EPYC), summing to 68 s.", "r²SCAN+rVV10 single point with band energies, 3 runs (44 atoms, 28 k-points): from 16 s (bands at 33 k-points) to 31 s (bands at 76 k-points) on 16 vCPUs (AMD EPYC), summing to 66 s.", "r²SCAN+rVV10+SOC single point with band energies (44 atoms, 16 k-points, bands at 12 k-points): 24 s on 16 vCPUs (AMD EPYC).", "Together these used 51 vCPU-minutes."]}}